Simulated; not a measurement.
{"formula": "NpOBr2", "space_group": "Cm", "property": "band gap", "method": {"name": "HSE06, without phonons or spin–orbit coupling", "program": "dft", "known_error": "We have no test on such magnets, and in our tests on four magnetic dioxides of actinides HSE06 missed the measured gap by 0.3 eV on average."}, "notes": ["Whether the gap is direct is judged in the zone of the magnetic cell, which is twice as large as the crystal's primitive cell and folds its bands.", "Spin–orbit coupling, which is left out, splits a partly filled f shell, and may change this gap markedly.", "The remaining notes are on the crystal's structure and ground state.", "A partly filled 5f shell has several states in r²SCAN, and a calculation can end in one that is up to 0.1 eV per atom above the lowest, with another gap and another ranking of the magnetic orders.", "The ground state's moments on neptunium are the spins alone, without the orbital moments that spin–orbit coupling brings. The real moments on neptunium, and their order, may be quite different, or they may vanish.", "r²SCAN puts the filled 5f levels of neptunium too high and the empty ones too low, so the real gap may be much wider than r²SCAN's, as it was by 1.5 to 2 eV in our tests of three dioxides.", "r²SCAN+rVV10 can choose the wrong magnetic order, or give one to a crystal that really has none."], "caution": "The crystal's structure or ground state is in some doubt; see the notes after the results.", "structure": {"cell": {"a": 6.604, "b": 3.942, "c": 7.579, "beta": 107.23}, "sites": [["Np", "2a", 0, 0, 0], ["O", "2a", 0.3177, 0, 1], ["Br", "2a", 0.5598, 0, 0.7148], ["Br", "2a", 0.7537, 0, 0.285]], "relaxed_in": "r²SCAN+rVV10", "starting_structure": "a calculated one from the Alexandria database"}, "values": {"band_gap_eV": 2.6, "gap_type": "indirect, but nearly direct", "least_direct_gap_eV": 2.62, "band_gap_with_spin_orbit_eV": null}, "ground_state": {"method": "r²SCAN+rVV10", "program": "dft", "energy_above_hull_meV_per_atom": 0, "band_gap_eV": 0.99, "band_gap_with_spin_orbit_eV": 0.87, "magnetic_order": "antiferromagnetic"}, "notes_on_the_results": {"notes": ["HSE06 with spin–orbit coupling isn't set up here for magnets. The change that the coupling makes in r²SCAN+rVV10 would leave a gap of 2.48 eV, but what it does to this partly filled shell there needn't hold in HSE06.", "The remaining notes are on the crystal's structure and ground state.", "Against the structure on which the magnetic orders were first compared, the lowest one's relaxation strains the crystal by up to 3.5% and shifts atoms by up to 0.09 Å."]}, "run_times": {"this_property": ["HSE06 single point with band energies, 2 runs (8 atoms, 48 k-points, bands at 5 k-points, spin-polarised): 4.2 to 4.6 min each on 16 vCPUs (Intel Xeon).", "PBEsol+U single point, 2 runs (8 atoms, 16 k-points, spin-polarised): 11 s each on 4 vCPUs (Intel Xeon).", "PBEsol+U search for the lowest filling of the orbitals (8 atoms, 16 k-points, spin-polarised, light settings): 39 s on 4 vCPUs (Intel Xeon).", "Together these used 2.4 vCPU-hours."]}}